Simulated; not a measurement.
{"formula": "RbLiAc2S4", "space_group": "Cmcm", "property": "refractive index and optical absorption", "method": {"name": "r²SCAN+rVV10 by independent particles, moved to HSE06's gap, without excitons, local fields, phonons or spin–orbit coupling", "program": "dft", "known_error": "In our tests on 54 crystals with direct gaps over 1.2 eV, it missed the refractive index measured below the gap by 3% on average, while Abbe numbers were about a quarter too high, and absorption near the edge was often only half the measured."}, "notes": ["The onsets share the error of HSE06's gap. In our tests on 150 semiconductors to which it gave 1 to 4 eV, HSE06 missed the measured gap by 0.3 eV on average, and was up to about 1 eV too narrow in ionic ones.", "Coordinates of k are in the reciprocal axes of the conventional cell.", "The remaining notes are on the crystal's structure and ground state.", "The gap in r²SCAN+rVV10 is typically 20 to 30% too narrow, by our tests."], "structure": {"cell": {"a": 4.367, "b": 14.518, "c": 14.778}, "sites": [["Rb", "4c", 0, 0.1058, 0.25], ["Li", "4c", 0, 0.8329, 0.25], ["Ac", "8f", 0, 0.3665, 0.06], ["S", "4a", 0, 0, 0], ["S", "4c", 0, 0.4214, 0.25], ["S", "8f", 0, 0.2603, 0.6127]], "relaxed_in": "r²SCAN+rVV10", "starting_structure": "a calculated one from the Alexandria database"}, "values": {"refractive_index_at_long_wavelengths": 2.11, "electronic_permittivity": 4.47, "refractive_index_at_589_nm": 2.2, "refractive_index_at_589_nm_by_polarisation": {"along a": 2.22, "along b": 2.18, "along c": 2.2}, "birefringence_at_long_wavelengths": 0.035, "birefringence_at_589_nm": 0.043, "abbe_number": 17, "onset_of_direct_absorption_at_1_per_μm_eV": 3.54, "onset_above_band_gap_eV": 0.47, "onset_of_direct_absorption_at_10_per_μm_eV": 4.31, "direct_absorption_at_589_nm_per_μm": 0, "efficiency_of_an_ideal_solar_cell_0.5_μm_thick_by_direct_absorption_percent": 1.2}, "ground_state": {"method": "r²SCAN+rVV10", "program": "dft", "energy_above_hull_meV_per_atom": 26, "magnetic_order": "none"}, "notes_on_the_results": {"notes": ["Every transition is moved up by 0.55 eV, which makes the least direct gap 3.11 eV, as in HSE06. The band gap in HSE06 is 3.07 eV, and without phonons nothing is absorbed between the two.", "The transition across r²SCAN+rVV10's least direct gap, at a point near k = (0, 1, 0.22), is forbidden or nearly so: its Kane energy 2|p|²/m is under 0.01 eV. The first transition at that point whose mean Kane energy is 1 eV or more lies 0.54 eV higher.", "Direct absorption that is under 1 per μm, but can still matter in a thick piece, begins at the least direct gap of 3.11 eV.", "Some polarisation reaches 1 per μm at 3.51 eV, and at 3.70 eV all of them do, a spread of 0.19 eV. By axis, it is first reached at 3.51 eV along a, 3.56 eV along b and 3.70 eV along c.", "Up to 10 eV, the mean ε₂, smoothed by 0.1 eV, has a peak of 7.4 at 7.3 eV.", "Sunlight (AM1.5G) offers 1.5 mA/cm² above the band gap of 3.07 eV, of which a film 500 nm thick on a mirror, with no reflection at its front, absorbs 0.5. With only the radiative loss of a perfect absorber with that gap, a film's efficiency would be 1.2%."]}, "run_times": {"this_property": ["HSE06 single point with band energies (16 atoms, 24 k-points, bands at 5 k-points): 16 s on 32 vCPUs (AMD EPYC).", "r²SCAN+rVV10 single point with independent-particle optics, 2 runs (16 atoms, 48 k-points): 85 s (1 k-point for the optics, 83 empty bands) and 17 min (131 empty bands, k·p interpolation between the k-points) on 4 vCPUs (Intel Xeon).", "Together these used 84 vCPU-minutes."]}}